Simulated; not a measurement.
{"formula": "Ti3InN", "space_group": "Cmmm", "property": "magnetic moments under pressure", "method": {"name": "r²SCAN, from cells of slightly less and more volume with the shape and atoms relaxed, at 0 K", "program": "dft", "known_error": "In our tests of r²SCAN on three strongly magnetic metals, the net moment's fall with pressure was within 12% of the measured one in two of them, but three times too small in YFe₂, and in 29 crystals whose d ln m/d ln V was 1 or more, another meta-GGA found no magnetic order in half, and typically differed by a factor of two in the rest."}, "caution": "Some of these results are doubtful; see the notes after them.", "structure": {"cell": {"a": 8.454, "b": 11.688, "c": 3.09}, "sites": [["Ti", "4i", 0, 0.2788, 0], ["Ti", "8q", 0.2129, 0.139, 0.5], ["In", "2a", 0, 0, 0], ["In", "2c", 0.5, 0, 0.5], ["N", "4e", 0.25, 0.25, 0]], "relaxed_in": "r²SCAN", "starting_structure": "a calculated one from the Alexandria database"}, "values": {"log_moment_slope_with_log_volume": null, "hydrostatic_bulk_modulus_GPa": 136}, "ground_state": {"method": "r²SCAN", "program": "dft", "energy_above_hull_meV_per_atom": 37, "magnetic_order": "ferromagnetic", "kind_of_order_is_decided_in_this_method": false}, "notes_on_the_results": {"notes": ["With 2% less and more volume (steps of 0.02 in ln V), and the shape and atoms relaxed, in the same magnetic order, the pressure changes by +2.85 and −2.59 GPa, which is a bulk modulus of 136 GPa. Each 1% of volume changes a by 0.26%, b by 0.46% and c by 0.27%.", "The integral of the spin density's size, which is 0.07 μB per atom, changes by −1.05% when squeezed and by +2.85% when stretched. Those make no single slope, as where the spin state changes. The squeezed side alone gives a d ln m/d ln V of 0.53 and the stretched side 1.43, and neither counts as a result.", "The remaining notes are on the crystal's structure and ground state.", "The crystal lies 37 meV per atom above another structure of this formula, one from OQMD in space group Cmcm.", "DFT often gives a metal weak moments that the real one lacks, so this one's may not be real."]}, "run_times": {"this_property": ["r²SCAN relaxation in a fixed cell, 6 runs (10 atoms, 576 k-points, spin-polarised): from 26 s (2 steps) to 49 s (4 steps) on 16 vCPUs (AMD EPYC), summing to 3.3 min."]}}